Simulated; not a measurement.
{"material": "amorphous Dy₀.₈Al₀.₂O₁.₀₉N₀.₂₇ on InGaAs₂", "family": "amorphous insulators on silicon, germanium and other cubic channels", "design": {"channel": "InGaAs2", "host": "Dy", "guest": "Al", "share": 0.2, "nitrogen": 0.2}, "what": "one periodic stack of amorphous Dy₀.₈Al₀.₂O₁.₀₉N₀.₂₇ and InGaAs₂(001), with two interfaces", "formula": "Al12Dy48Ga24In24As40N18O75", "method": "A stack is periodic, with two abrupt interfaces on InGaAs₂(001), and has no native oxide, interlayer, hydrogen or fixed charge. Both of the channel's faces end in Ga and In. The insulator has just enough extra anions to take the electrons of the faces' cut bonds. The channel is an unstrained, ordered cell of eight atoms, and not a random alloy. The insulator was melted and quenched between the faces by the learned potential PET-MAD, with every mass set to 25 u, under restraints that keep the channel whole, its back bonds free of anions, the anions apart and the film unpolarised. Then r²SCAN relaxed it for up to about eight steps at one k-point, with the channel's inner planes held, and lined up the two sides by the potentials at their atoms. The insulator's edges are medians over 6 cells of the glass alone, which PET-MAD quenched and r²SCAN relaxed. They are from PBE0 with 1/ε∞ of exact exchange, in one snapshot of PET-MAD's zero-point and 300 K vibrations. The channel's edges are HSE06's at r²SCAN's lattice, with the valence edge raised as spin–orbit coupling raises r²SCAN's. The code is our DFT code, but for the channel's lattice and spin–orbit shift and the glass's ε∞, which are VASP's.", "check_against_measurements": {"summary": "This method failed its check, against internal photoemission from one group on 12 channels and photoemission from seven groups on silicon. Between channels, a change in the insulator's conduction edge over the channel's valence edge was 0.68 eV off (root mean square), where 0.5 was allowed and predicting no change gives 0.70. A change of insulator was 0.69 eV off for electrons, against 0.64, and 0.87 for holes, against 0.92. Without silica, both were about twice as far off as predicting no change. Against internal photoemission, the conduction edges of insulators other than silica lay 0.5 eV too low on silicon, on average, and 0.5 eV too high on germanium. Barriers for holes were 0.7 eV too high on average, and Al₂O₃'s and HfO₂'s on silicon 0.9 to 2.3 eV too high. Nine of the alloy channels weren't compared, SiGe among them. The channel's gap, which the barrier for electrons subtracts, is unchecked, as are the density, the permittivity and the bonds.", "properties": {}}, "known_limit": "Where our DFT code holds a lanthanide's 4f shell in the core, it uses pslibrary's PAW files with an added f projector. That projector was set by agreement with VASP, so a repeat in VASP isn't wholly independent.", "caveats": ["The potential feels no long-range field, and it sets where the ions near the interface end up, and so the interface's dipole. Melting eight pairs again in r²SCAN moved their mean barriers by up to 0.7 eV, and the standard errors leave that out.", "A stack has a gap if r²SCAN gives it over 0.3 eV at its one k-point. The others are averaged in, and the mean is unsound if they are the majority.", "The learned potential treated Dy as Y. DFT has Dy with its 4f shell in the core, so the edges leave out any 4f levels.", "By our own rule, a cell is partly crystallised if its cations' strongest Bragg peak is over half a perfect crystal's. Glassy ones have 0.15 to 0.4 of it, and some lie between.", "The hybrid's gaps of these glasses can miss those of real films by about 2 eV either way. Silica's is 9.9 eV against a measured 8.9 (Afanas'ev and Stesmans, 2000)."], "this_stack": {"electron_barrier_ev": 2.299, "hole_barrier_ev": 1.234, "r2scan_gap_at_one_k_point_ev": 1.251}, "mean_of_all_stacks": {"electron_barrier_ev": 2.223, "hole_barrier_ev": 1.313, "percent_with_a_gap": 100.0}, "partly_crystallised": false, "strongest_bragg_peak_of_the_cations": 0.252, "mean_atom_of_the_channel_faces": {"bonds_to_insulator_anions": 2.062, "bonds_to_insulator_cations": 0.0, "bonds_along_the_face": 0.0, "share_with_under_four_bonds": 0.062}, "largest_force_left_ev_angstrom": 0.09, "quench_ps": 13.8, "structure_from_learned_potential": {"lattice_angstrom": [[11.782, 0.0, 0.0], [0.0, 11.782, 0.0], [0.0, 0.0, 32.928]], "sites_fractional": [["Ga", 0.0436, 0.0243, 0.4602], ["In", 0.2262, 0.2373, 0.4472], ["Ga", 0.0442, 0.5281, 0.463], ["In", 0.2679, 0.7714, 0.4461], ["Ga", 0.5031, 0.0276, 0.441], ["In", 0.7072, 0.2146, 0.4564], ["Ga", 0.5393, 0.5164, 0.4407], ["In", 0.7563, 0.7564, 0.44], ["As", 0.1069, 0.3849, 0.4084], ["As", 0.3792, 0.1436, 0.3989], ["As", 0.1186, 0.8854, 0.4049], ["As", 0.3963, 0.6317, 0.4042], ["As", 0.631, 0.368, 0.4015], ["As", 0.8867, 0.1246, 0.4145], ["As", 0.6158, 0.8842, 0.3991], ["As", 0.9067, 0.6269, 0.4078], ["Ga", 0.9928, 0.2513, 0.3622], ["In", 0.2524, 0.0032, 0.3573], ["Ga", 0.007, 0.7565, 0.3586], ["In", 0.2508, 0.5013, 0.3607], ["Ga", 0.5046, 0.2576, 0.3561], ["In", 0.762, 0.009, 0.3593], ["Ga", 0.5039, 0.7553, 0.3563], ["In", 0.7615, 0.5066, 0.3589], ["As", 0.1151, 0.125, 0.3131], ["As", 0.385, 0.375, 0.3131], ["As", 0.1151, 0.625, 0.3131], ["As", 0.385, 0.875, 0.3131], ["As", 0.6151, 0.125, 0.3131], ["As", 0.885, 0.375, 0.3131], ["As", 0.6151, 0.625, 0.3131], ["As", 0.885, 0.875, 0.3131], ["Ga", 0.0, 0.0, 0.2684], ["In", 0.25, 0.25, 0.2684], ["Ga", 0.0, 0.5, 0.2684], ["In", 0.25, 0.75, 0.2684], ["Ga", 0.5, 0.0, 0.2684], ["In", 0.75, 0.25, 0.2684], ["Ga", 0.5, 0.5, 0.2684], ["In", 0.75, 0.75, 0.2684], ["As", 0.1151, 0.375, 0.2236], ["As", 0.385, 0.125, 0.2236], ["As", 0.1151, 0.875, 0.2236], ["As", 0.385, 0.625, 0.2236], ["As", 0.6151, 0.375, 0.2236], ["As", 0.885, 0.125, 0.2236], ["As", 0.6151, 0.875, 0.2236], ["As", 0.885, 0.625, 0.2236], ["Ga", 0.0, 0.25, 0.1789], ["In", 0.25, 0.0, 0.1789], ["Ga", 0.0, 0.75, 0.1789], ["In", 0.25, 0.5, 0.1789], ["Ga", 0.5, 0.25, 0.1789], ["In", 0.75, 0.0, 0.1789], ["Ga", 0.5, 0.75, 0.1789], ["In", 0.75, 0.5, 0.1789], ["As", 0.1151, 0.125, 0.1342], ["As", 0.385, 0.375, 0.1342], ["As", 0.1151, 0.625, 0.1342], ["As", 0.385, 0.875, 0.1342], ["As", 0.6151, 0.125, 0.1342], ["As", 0.885, 0.375, 0.1342], ["As", 0.6151, 0.625, 0.1342], ["As", 0.885, 0.875, 0.1342], ["Ga", 0.9929, 0.0047, 0.0896], ["In", 0.2454, 0.2541, 0.0887], ["Ga", 0.0086, 0.4945, 0.0877], ["In", 0.2463, 0.7508, 0.0895], ["Ga", 0.4995, 0.001, 0.0903], ["In", 0.7486, 0.2509, 0.0904], ["Ga", 0.4964, 0.5065, 0.0894], ["In", 0.7435, 0.7555, 0.0872], ["As", 0.1139, 0.3604, 0.0365], ["As", 0.3916, 0.1348, 0.0466], ["As", 0.1189, 0.8887, 0.0448], ["As", 0.368, 0.6158, 0.042], ["As", 0.6289, 0.3935, 0.0462], ["As", 0.8583, 0.1112, 0.0434], ["As", 0.5958, 0.8765, 0.0409], ["As", 0.8921, 0.6269, 0.0455], ["Ga", 0.9673, 0.2282, 0.9973], ["In", 0.2744, 0.996, 0.0017], ["Ga", 0.9926, 0.7695, 0.0048], ["In", 0.2683, 0.4697, 0.9901], ["Ga", 0.5139, 0.2691, 0.0059], ["In", 0.6901, 0.0297, 0.9925], ["Ga", 0.4543, 0.762, 0.9989], ["In", 0.7891, 0.4815, 0.9983], ["O", 0.0887, 0.757, 0.6465], ["O", 0.2338, 0.4263, 0.8171], ["Dy", 0.5981, 0.0632, 0.6778], ["N", 0.4723, 0.9068, 0.5438], ["Al", 0.937, 0.5991, 0.7474], ["Dy", 0.2902, 0.4769, 0.8795], ["Al", 0.912, 0.1028, 0.6739], ["Dy", 0.0454, 0.23, 0.7385], ["O", 0.7531, 0.3667, 0.6184], ["O", 0.2045, 0.1501, 0.7613], ["O", 0.9875, 0.0581, 0.7211], ["Dy", 0.8873, 0.8923, 0.7228], ["O", 0.5613, 0.0821, 0.7456], ["N", 0.4819, 0.4842, 0.8721], ["O", 0.4675, 0.9061, 0.6832], ["Al", 0.296, 0.3586, 0.6834], ["O", 0.256, 0.0802, 0.9461], ["Dy", 0.6254, 0.7804, 0.6616], ["O", 0.9673, 0.9238, 0.4956], ["O", 0.9623, 0.5778, 0.8931], ["O", 0.6814, 0.5408, 0.5497], ["Dy", 0.7669, 0.7786, 0.8184], ["O", 0.4082, 0.9097, 0.4619], ["O", 0.2408, 0.7938, 0.7131], ["Dy", 0.1638, 0.2458, 0.545], ["O", 0.3421, 0.7382, 0.6345], ["O", 0.8016, 0.2347, 0.8911], ["O", 0.0334, 0.3283, 0.8826], ["Dy", 0.231, 0.2401, 0.8184], ["N", 0.9825, 0.5546, 0.6111], ["O", 0.9869, 0.8195, 0.5795], ["O", 0.3504, 0.4723, 0.6516], ["O", 0.6512, 0.6128, 0.4624], ["O", 0.0053, 0.1233, 0.9573], ["Dy", 0.5848, 0.0381, 0.5661], ["O", 0.4043, 0.792, 0.8721], ["Dy", 0.1062, 0.6888, 0.9084], ["Al", 0.1172, 0.7209, 0.6982], ["Dy", 0.7348, 0.0866, 0.7731], ["O", 0.8979, 0.8271, 0.8698], ["N", 0.9693, 0.7907, 0.9515], ["O", 0.368, 0.8688, 0.9687], ["N", 0.5866, 0.4951, 0.7505], ["O", 0.2745, 0.0937, 0.8617], ["Dy", 0.2655, 0.7791, 0.8195], ["Dy", 0.0414, 0.4828, 0.8332], ["Dy", 0.7853, 0.5062, 0.4965], ["N", 0.5796, 0.3103, 0.6831], ["O", 0.9966, 0.0744, 0.87], ["Dy", 0.7722, 0.3177, 0.6838], ["O", 0.3317, 0.2489, 0.6506], ["Dy", 0.2882, 0.5159, 0.5227], ["Dy", 0.5543, 0.5183, 0.9359], ["Dy", 0.1043, 0.9366, 0.621], ["O", 0.6, 0.2305, 0.5639], ["Dy", 0.5158, 0.5104, 0.6862], ["N", 0.848, 0.9333, 0.7874], ["Dy", 0.5057, 0.3014, 0.62], ["O", 0.4795, 0.0168, 0.8967], ["O", 0.8627, 0.4195, 0.8373], ["O", 0.6279, 0.3337, 0.8087], ["Dy", 0.5176, 0.3075, 0.7525], ["Dy", 0.9077, 0.2357, 0.8357], ["Al", 0.5191, 0.3462, 0.8447], ["O", 0.6979, 0.8861, 0.7101], ["Dy", 0.3493, 0.7843, 0.5702], ["O", 0.4201, 0.258, 0.8118], ["N", 0.5619, 0.1271, 0.4815], ["O", 0.1742, 0.6137, 0.4766], ["O", 0.5768, 0.166, 0.9688], ["N", 0.6635, 0.7296, 0.8768], ["Dy", 0.076, 0.7394, 0.5246], ["O", 0.2307, 0.8265, 0.5058], ["Dy", 0.3159, 0.0941, 0.6183], ["Dy", 0.2275, 0.9743, 0.746], ["Al", 0.521, 0.6307, 0.7599], ["O", 0.2448, 0.9407, 0.5779], ["O", 0.3822, 0.6364, 0.7865], ["O", 0.9379, 0.9556, 0.6563], ["O", 0.6437, 0.0627, 0.8315], ["O", 0.7696, 0.3264, 0.5022], ["N", 0.7276, 0.8302, 0.497], ["Dy", 0.0068, 0.9262, 0.8299], ["Dy", 0.7921, 0.2495, 0.5651], ["O", 0.8307, 0.2453, 0.7712], ["O", 0.0654, 0.5564, 0.7718], ["O", 0.7706, 0.1214, 0.6931], ["N", 0.3758, 0.9299, 0.7872], ["Dy", 0.7663, 0.5497, 0.6099], ["O", 0.6189, 0.6013, 0.6418], ["Dy", 0.568, 0.8487, 0.9156], ["Dy", 0.2224, 0.5856, 0.6258], ["Dy", 0.8227, 0.6892, 0.9143], ["O", 0.2827, 0.3373, 0.499], ["Dy", 0.3103, 0.9964, 0.5148], ["O", 0.1762, 0.4376, 0.5678], ["O", 0.9813, 0.7273, 0.7212], ["O", 0.1238, 0.1355, 0.604], ["Dy", 0.7602, 0.4446, 0.7813], ["O", 0.2289, 0.5606, 0.9379], ["O", 0.8949, 0.3506, 0.9748], ["Dy", 0.0172, 0.4466, 0.6745], ["O", 0.156, 0.5794, 0.6906], ["O", 0.2673, 0.3023, 0.899], ["Dy", 0.5112, 0.6618, 0.8457], ["N", 0.9822, 0.3097, 0.5692], ["O", 0.8768, 0.1224, 0.6125], ["O", 0.7786, 0.0328, 0.5453], ["N", 0.7386, 0.5232, 0.9394], ["N", 0.1528, 0.1143, 0.4874], ["Al", 0.5351, 0.5256, 0.539], ["O", 0.1594, 0.8503, 0.8754], ["O", 0.5291, 0.2474, 0.8843], ["O", 0.3433, 0.1608, 0.5529], ["N", 0.8765, 0.4736, 0.7172], ["O", 0.6579, 0.9388, 0.6223], ["O", 0.5093, 0.6987, 0.7121], ["Dy", 0.6624, 0.1229, 0.8953], ["O", 0.4505, 0.6501, 0.5325], ["Dy", 0.87, 0.4006, 0.9087], ["O", 0.4525, 0.4264, 0.5662], ["O", 0.8193, 0.7396, 0.6291], ["O", 0.1317, 0.8707, 0.7867], ["O", 0.5924, 0.7383, 0.7894], ["Al", 0.824, 0.9398, 0.5072], ["O", 0.2474, 0.9668, 0.6641], ["Dy", 0.3041, 0.9393, 0.9024], ["O", 0.3724, 0.401, 0.7276], ["O", 0.5021, 0.4542, 0.4914], ["Al", 0.0215, 0.4631, 0.5654], ["Dy", 0.3999, 0.2011, 0.9259], ["Al", 0.9985, 0.2186, 0.6147], ["O", 0.2085, 0.66, 0.5634], ["O", 0.0545, 0.2938, 0.8008], ["O", 0.4261, 0.3662, 0.9698], ["Al", 0.3332, 0.8414, 0.6732], ["N", 0.7282, 0.9648, 0.9341], ["N", 0.9719, 0.5434, 0.5155], ["Dy", 0.2419, 0.5102, 0.758], ["Dy", 0.83, 0.932, 0.6031], ["Al", 0.9663, 0.7094, 0.6184], ["O", 0.1816, 0.6203, 0.8535], ["Dy", 0.9179, 0.9661, 0.9248], ["Dy", 0.5395, 0.7975, 0.4961], ["N", 0.9679, 0.2546, 0.6689], ["O", 0.5012, 0.1107, 0.6229], ["Dy", 0.4547, 0.0689, 0.8272], ["O", 0.8383, 0.6304, 0.7864], ["Dy", 0.1185, 0.18, 0.908], ["Dy", 0.4671, 0.275, 0.5175], ["O", 0.5302, 0.6957, 0.9559], ["O", 0.1613, 0.3619, 0.7076], ["Dy", 0.5217, 0.8801, 0.7485]]}, "structure_after_r2scan": {"lattice_angstrom": [[11.782, 0.0, 0.0], [0.0, 11.782, 0.0], [0.0, 0.0, 32.928]], "sites_fractional": [["Ga", 0.0388, 0.0182, 0.46], ["In", 0.2238, 0.2297, 0.4474], ["Ga", 0.04, 0.5228, 0.4623], ["In", 0.2644, 0.7641, 0.4465], ["Ga", 0.5009, 0.0204, 0.4417], ["In", 0.7037, 0.2079, 0.4565], ["Ga", 0.5363, 0.5092, 0.4402], ["In", 0.7526, 0.7479, 0.4416], ["As", 0.1057, 0.3794, 0.4079], ["As", 0.3793, 0.1391, 0.3992], ["As", 0.1165, 0.8805, 0.4049], ["As", 0.395, 0.6281, 0.404], ["As", 0.6293, 0.3623, 0.401], ["As", 0.8859, 0.1239, 0.4137], ["As", 0.616, 0.8793, 0.3995], ["As", 0.906, 0.6251, 0.4072], ["Ga", 0.992, 0.2501, 0.3619], ["In", 0.2502, 0.0004, 0.3579], ["Ga", 0.0058, 0.7553, 0.3586], ["In", 0.2491, 0.4986, 0.361], ["Ga", 0.5022, 0.2546, 0.356], ["In", 0.7606, 0.0069, 0.36], ["Ga", 0.5027, 0.7535, 0.3566], ["In", 0.7596, 0.5043, 0.3597], ["As", 0.1151, 0.125, 0.3131], ["As", 0.385, 0.375, 0.3131], ["As", 0.1151, 0.625, 0.3131], ["As", 0.385, 0.875, 0.3131], ["As", 0.6151, 0.125, 0.3131], ["As", 0.885, 0.375, 0.3131], ["As", 0.6151, 0.625, 0.3131], ["As", 0.885, 0.875, 0.3131], ["Ga", 0.0, 0.0, 0.2684], ["In", 0.25, 0.25, 0.2684], ["Ga", 0.0, 0.5, 0.2684], ["In", 0.25, 0.75, 0.2684], ["Ga", 0.5, 0.0, 0.2684], ["In", 0.75, 0.25, 0.2684], ["Ga", 0.5, 0.5, 0.2684], ["In", 0.75, 0.75, 0.2684], ["As", 0.1151, 0.375, 0.2236], ["As", 0.385, 0.125, 0.2236], ["As", 0.1151, 0.875, 0.2236], ["As", 0.385, 0.625, 0.2236], ["As", 0.6151, 0.375, 0.2236], ["As", 0.885, 0.125, 0.2236], ["As", 0.6151, 0.875, 0.2236], ["As", 0.885, 0.625, 0.2236], ["Ga", 0.0, 0.25, 0.1789], ["In", 0.25, 0.0, 0.1789], ["Ga", 0.0, 0.75, 0.1789], ["In", 0.25, 0.5, 0.1789], ["Ga", 0.5, 0.25, 0.1789], ["In", 0.75, 0.0, 0.1789], ["Ga", 0.5, 0.75, 0.1789], ["In", 0.75, 0.5, 0.1789], ["As", 0.1151, 0.125, 0.1342], ["As", 0.385, 0.375, 0.1342], ["As", 0.1151, 0.625, 0.1342], ["As", 0.385, 0.875, 0.1342], ["As", 0.6151, 0.125, 0.1342], ["As", 0.885, 0.375, 0.1342], ["As", 0.6151, 0.625, 0.1342], ["As", 0.885, 0.875, 0.1342], ["Ga", 0.9976, 0.0003, 0.0892], ["In", 0.2487, 0.251, 0.0877], ["Ga", 0.0105, 0.4925, 0.0872], ["In", 0.2535, 0.7418, 0.088], ["Ga", 0.5025, 0.9981, 0.0898], ["In", 0.7543, 0.2451, 0.0904], ["Ga", 0.4962, 0.5055, 0.0878], ["In", 0.7463, 0.7521, 0.0869], ["As", 0.1133, 0.3537, 0.0357], ["As", 0.397, 0.1309, 0.0459], ["As", 0.1263, 0.8845, 0.0446], ["As", 0.3631, 0.5995, 0.0385], ["As", 0.635, 0.3888, 0.0475], ["As", 0.8587, 0.1003, 0.0433], ["As", 0.5958, 0.8681, 0.0411], ["As", 0.8947, 0.6234, 0.0449], ["Ga", 0.968, 0.2177, 0.9974], ["In", 0.286, 0.9851, 0.0008], ["Ga", 0.9983, 0.7656, 0.0047], ["In", 0.2633, 0.4363, 0.98], ["Ga", 0.5271, 0.2608, 0.0061], ["In", 0.6918, 0.0158, 0.991], ["Ga", 0.4543, 0.75, 0.9979], ["In", 0.793, 0.4729, 0.9985], ["O", 0.0871, 0.7467, 0.6468], ["O", 0.2345, 0.4065, 0.8195], ["Dy", 0.5876, 0.0549, 0.6782], ["N", 0.4681, 0.8996, 0.5443], ["Al", 0.9435, 0.5809, 0.7473], ["Dy", 0.2856, 0.466, 0.8812], ["Al", 0.8963, 0.0955, 0.6735], ["Dy", 0.0282, 0.2197, 0.7393], ["O", 0.7616, 0.3653, 0.6171], ["O", 0.1822, 0.1231, 0.7594], ["O", 0.9392, 0.0549, 0.7253], ["Dy", 0.8879, 0.8712, 0.7225], ["O", 0.5677, 0.0663, 0.7489], ["N", 0.4766, 0.47, 0.8742], ["O", 0.4644, 0.8949, 0.6858], ["Al", 0.2895, 0.3442, 0.6857], ["O", 0.2671, 0.069, 0.946], ["Dy", 0.626, 0.7723, 0.662], ["O", 0.9595, 0.9198, 0.4942], ["O", 0.9638, 0.569, 0.8929], ["O", 0.6768, 0.5316, 0.5482], ["Dy", 0.7771, 0.7582, 0.8191], ["O", 0.4041, 0.9038, 0.462], ["O", 0.2437, 0.7754, 0.7132], ["Dy", 0.1586, 0.2356, 0.5449], ["O", 0.3439, 0.7222, 0.6342], ["O", 0.8064, 0.2255, 0.8941], ["O", 0.0415, 0.3224, 0.8831], ["Dy", 0.23, 0.2194, 0.8125], ["N", 0.9801, 0.5463, 0.6099], ["O", 0.9836, 0.8098, 0.5799], ["O", 0.3482, 0.4483, 0.65], ["O", 0.6501, 0.6027, 0.4613], ["O", 0.0075, 0.1127, 0.9575], ["Dy", 0.58, 0.031, 0.5679], ["O", 0.4104, 0.7757, 0.8725], ["Dy", 0.1075, 0.6847, 0.9066], ["Al", 0.1204, 0.7028, 0.6972], ["Dy", 0.7537, 0.0705, 0.7668], ["O", 0.9095, 0.8122, 0.8701], ["N", 0.9738, 0.7848, 0.9515], ["O", 0.3794, 0.8629, 0.9664], ["N", 0.5933, 0.4835, 0.7469], ["O", 0.2719, 0.1182, 0.8681], ["Dy", 0.2727, 0.7652, 0.8209], ["Dy", 0.042, 0.4681, 0.8336], ["Dy", 0.781, 0.496, 0.4955], ["N", 0.5711, 0.3071, 0.6801], ["O", 0.0009, 0.0638, 0.8695], ["Dy", 0.7643, 0.3162, 0.6807], ["O", 0.3207, 0.2295, 0.6545], ["Dy", 0.2852, 0.5057, 0.5216], ["Dy", 0.5562, 0.5085, 0.9378], ["Dy", 0.1003, 0.9247, 0.6209], ["O", 0.592, 0.2251, 0.5657], ["Dy", 0.5114, 0.5029, 0.6842], ["N", 0.8533, 0.9095, 0.7875], ["Dy", 0.4823, 0.2922, 0.6206], ["O", 0.4895, 0.002, 0.8903], ["O", 0.8639, 0.404, 0.8385], ["O", 0.6249, 0.3346, 0.8095], ["Dy", 0.5219, 0.3057, 0.7513], ["Dy", 0.9056, 0.2209, 0.8373], ["Al", 0.5148, 0.3376, 0.8443], ["O", 0.7004, 0.8798, 0.7102], ["Dy", 0.3453, 0.774, 0.5701], ["O", 0.4202, 0.2496, 0.8081], ["N", 0.5602, 0.1201, 0.4817], ["O", 0.171, 0.6055, 0.476], ["O", 0.5789, 0.1549, 0.9673], ["N", 0.6684, 0.7171, 0.8772], ["Dy", 0.0739, 0.7271, 0.5256], ["O", 0.2271, 0.817, 0.5059], ["Dy", 0.3081, 0.0798, 0.6184], ["Dy", 0.2403, 0.9546, 0.7467], ["Al", 0.5293, 0.6178, 0.7593], ["O", 0.2396, 0.9285, 0.5769], ["O", 0.3907, 0.6217, 0.7866], ["O", 0.9366, 0.9505, 0.6574], ["O", 0.6708, 0.0695, 0.8297], ["O", 0.7649, 0.317, 0.5027], ["N", 0.7229, 0.8189, 0.4987], ["Dy", 0.0119, 0.914, 0.8289], ["Dy", 0.7866, 0.2418, 0.5659], ["O", 0.8336, 0.2374, 0.772], ["O", 0.0705, 0.5397, 0.7721], ["O", 0.7536, 0.1256, 0.6888], ["N", 0.3837, 0.9247, 0.7901], ["Dy", 0.7642, 0.5462, 0.6075], ["O", 0.6194, 0.5935, 0.6415], ["Dy", 0.5697, 0.8365, 0.915], ["Dy", 0.2235, 0.5677, 0.6241], ["Dy", 0.8261, 0.6805, 0.916], ["O", 0.279, 0.3276, 0.4988], ["Dy", 0.3051, 0.9872, 0.5153], ["O", 0.173, 0.4278, 0.567], ["O", 0.9863, 0.7085, 0.7212], ["O", 0.1182, 0.1218, 0.603], ["Dy", 0.7659, 0.4294, 0.7815], ["O", 0.2282, 0.5628, 0.9364], ["O", 0.8988, 0.3423, 0.9752], ["Dy", 0.0171, 0.4301, 0.6735], ["O", 0.1593, 0.5625, 0.6876], ["O", 0.2594, 0.318, 0.9261], ["Dy", 0.517, 0.6466, 0.8463], ["N", 0.9794, 0.2989, 0.5694], ["O", 0.8692, 0.113, 0.6124], ["O", 0.7716, 0.0227, 0.5464], ["N", 0.7416, 0.5138, 0.9396], ["N", 0.1495, 0.1061, 0.487], ["Al", 0.5302, 0.5182, 0.5377], ["O", 0.1695, 0.8437, 0.8734], ["O", 0.522, 0.2265, 0.8798], ["O", 0.339, 0.1528, 0.5536], ["N", 0.8819, 0.4575, 0.7171], ["O", 0.6534, 0.9323, 0.6236], ["O", 0.5141, 0.6903, 0.7125], ["Dy", 0.6668, 0.1137, 0.8953], ["O", 0.4469, 0.6433, 0.5307], ["Dy", 0.8743, 0.3932, 0.9092], ["O", 0.4433, 0.4223, 0.5648], ["O", 0.818, 0.7332, 0.6304], ["O", 0.1406, 0.856, 0.7866], ["O", 0.6007, 0.7229, 0.7897], ["Al", 0.8179, 0.9306, 0.5083], ["O", 0.246, 0.948, 0.6631], ["Dy", 0.3139, 0.9403, 0.8983], ["O", 0.3699, 0.391, 0.7284], ["O", 0.498, 0.4453, 0.4904], ["Al", 0.0178, 0.4525, 0.5651], ["Dy", 0.4037, 0.1977, 0.928], ["Al", 0.9937, 0.2054, 0.6144], ["O", 0.206, 0.6489, 0.5626], ["O", 0.0531, 0.2798, 0.802], ["O", 0.4499, 0.3605, 0.9696], ["Al", 0.3337, 0.8248, 0.6732], ["N", 0.7328, 0.9532, 0.9329], ["N", 0.9682, 0.5326, 0.5149], ["Dy", 0.2476, 0.4986, 0.7619], ["Dy", 0.8265, 0.924, 0.6039], ["Al", 0.9648, 0.6998, 0.6189], ["O", 0.1844, 0.6087, 0.8521], ["Dy", 0.9232, 0.9592, 0.9236], ["Dy", 0.5338, 0.792, 0.4964], ["N", 0.965, 0.241, 0.6686], ["O", 0.4914, 0.0999, 0.6234], ["Dy", 0.4845, 0.0712, 0.823], ["O", 0.8451, 0.6098, 0.7868], ["Dy", 0.1241, 0.1771, 0.9103], ["Dy", 0.4639, 0.2665, 0.5182], ["O", 0.5365, 0.6858, 0.9564], ["O", 0.1563, 0.3473, 0.7106], ["Dy", 0.5292, 0.8674, 0.7501]]}, "definitions": "The barrier for holes is the channel's valence edge less the insulator's, and that for electrons is the insulator's conduction edge less the channel's. By our own rule, the glass's valence edge passes over one filled level for every 20 anions, which in oxides usually puts it 0.2 to 0.7 eV under the highest, and with nitrogen can put it further. Its conduction edge passes over up to as many empty levels that are spread over fewer than ten atoms.", "run_times": ["r²SCAN and HSE06 on the channel's crystal in our DFT code (8 atoms): 279 s on 16 vCPUs (AMD EPYC).", "melt, quench and vibrations of the glass with PET-MAD, 6 runs (104 atoms): 2,412 to 2,528 s each on 4 vCPUs (AMD EPYC).", "r²SCAN relaxation of the glass in our DFT code, 6 runs (104 atoms): 136 to 326 s each on 16 vCPUs (AMD EPYC, Intel Xeon).", "levels of the glass in our DFT code, once with HSE06 and twice with dielectric-dependent PBE0, 6 runs (104 atoms): 237 to 625 s each on 16 vCPUs (AMD EPYC, Intel Xeon).", "melt and quench of the insulator on the channel with PET-MAD, 10 runs (241 atoms): 573 to 3,084 s each on 16 vCPUs (AMD EPYC, Intel Xeon).", "r²SCAN relaxation of the stack in our DFT code, 10 runs (241 atoms): 397 to 1,240 s each on 16 vCPUs (AMD EPYC, Intel Xeon)."]}